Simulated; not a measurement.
{"material": "amorphous SiO₂/largely crystalline HfO₂ with an oxide layer of 75% La and 25% Ga", "family": "dipole layers between amorphous silica and largely crystalline hafnia", "design": {"dopant": "La", "codopant": "Ga", "share": 25}, "added_cations_1e14_per_cm2": {"Ga": 1.81, "La": 5.44}, "method": "Learned potentials made this structure. NEP89 quenched the two films, and PET-MAD relaxed them, and then, with every mass set to 25 u, melted the middle of the stack at 5000 K, held it at 3200 K for 4.5 ps, cooled it to 1400 K in 9 ps and then to 100 K, and relaxed it. r²SCAN at 500 eV (PAW, Γ point, dipole correction) then relaxed it for up to 12 steps, towards 0.12 eV/Å. Atoms tagged 0 stayed where the potentials put them, and those tagged 2 moved as one body. The undoped stacks' and crystalline oxides' values were calculated beforehand in the DFT code, with the same PAW files. A threshold shift is the vacuum step of a blank, which is the same stack with a layer of HfO₂, less this stack's.", "check_against_measurements": "This method missed its check: for six elements, differences between mean shifts were 0.32 V off, where 0.25 was allowed and predicting no change gives 0.44. That supports a large change's direction, and not its size. The other quantities are unchecked. No measured shift was compared for Ga.", "limits": "There is no silicon channel, gate metal or fixed charge, and the layer was put at the interface by hand. The potentials have no explicit long-range electrostatics. PET-MAD's energies favour large dipoles more than r²SCAN's do, so it probably exaggerates differences between layers. The slab's free faces can set its gap. The melt's height is fixed by an assumed volume for each oxide, which the added thickness mostly repeats.", "note": "This is one small glass. Its step scatters from glass to glass by 0.6 to 1.2 V, depending on the layer, so only the mean of many is a prediction. A state's shares are as the DFT code divides it among the atoms, and another division would give other shares.", "zero_of_the_shifts": "The blank only adds HfO₂ to HfO₂, which should shift nothing, yet its vacuum step lies 0.26 ± 0.05 V from that of the stack with no layer, for an unknown cause. So the zero of these shifts is unsure by about that much, and those from the blank were mostly more negative than the measured ones.", "threshold_shift_of_all_cells_V": {"mean": -0.557, "standard_error": 0.062, "cells": 128, "mean_from_the_stack_with_no_layer": -0.292}, "r2SCAN": {"vacuum_step_hafnia_less_silica_eV": -0.626, "slab_gap_eV": 3.872, "highest_filled_state_shares": {"Si": 0.0, "O": 0.95, "Hf": 0.04, "La": 0.0, "Ga": 0.0}, "lowest_empty_state_shares": {"Si": 0.06, "O": 0.49, "Hf": 0.05, "La": 0.31, "Ga": 0.08}, "threshold_shift_V": -0.901, "largest_force_left_eV_per_angstrom": 0.096, "dopants": {"Ga": {"effective_coordination_number": 3.93, "oxygen_bond_angstrom": 1.843, "share_of_its_oxygens_on_Si": 0.5, "share_of_its_oxygens_on_Hf": 0.5}, "La": {"effective_coordination_number": 5.67, "oxygen_bond_angstrom": 2.445, "share_of_its_oxygens_on_Si": 0.5, "share_of_its_oxygens_on_Hf": 0.54}}, "Si_O_Si_bridges": 39, "oxygens_on_one_Si": 18, "O_O_bonds": 0}, "structure_from_the_learned_potentials": {"cell_angstrom": [10.5, 10.5, 29.0], "elements": "Si Si O O Si O Si O Si Si O O O O O O Si O O Si O O Si O O O O O Si O O O O Si O O Si Si O O Si O Si Si O O Si Si O O O O O O Si O O O O O O O Si O O Si O Si Si O O Si O O O Hf Hf O Hf Hf O Hf Hf O O O O O O Hf O O O O O O O O O Hf Hf O O O Hf Hf O O O Hf O O O O Hf O Hf O O Hf Hf O Hf Hf Hf Hf O O O O O Hf O Hf O O O O O Hf O O O Hf O O La O O O La O O La Ga La La Ga O O La O O O", "tags": "10101111000111100010000110110000000110011110001110101001110001100001000111221222111212212211122122212112111212222121112212112121112222112121112211111111111111111111", "positions_angstrom": [[5.955, 6.92, 16.548], [3.743, 7.962, 6.04], [2.343, 10.288, 12.039], [6.683, 7.696, 7.935], [5.301, 4.376, 11.76], [1.151, 7.644, 9.461], [10.039, 4.517, 14.217], [2.716, 5.607, 9.1], [7.82, 4.75, 7.093], [2.595, 2.684, 7.37], [5.491, 1.182, 6.206], [4.93, 5.897, 12.338], [5.261, 1.916, 15.073], [5.954, 9.916, 14.71], [6.146, 10.181, 10.51], [7.615, 5.301, 8.612], [2.109, 6.927, 8.35], [10.08, 1.79, 8.206], [6.151, 6.916, 10.329], [6.416, 6.373, 8.82], [4.412, 10.348, 8.169], [3.906, 3.559, 7.689], [4.159, 0.345, 6.632], [1.332, 7.891, 15.186], [6.797, 3.984, 12.052], [9.396, 4.462, 6.93], [2.598, 2.682, 11.7], [3.99, 1.157, 10.301], [6.806, 7.455, 6.323], [1.114, 6.364, 7.218], [6.284, 1.548, 8.703], [2.072, 2.208, 8.806], [2.573, 7.153, 5.188], [4.028, 4.717, 8.81], [5.128, 5.672, 8.157], [8.263, 10.252, 12.859], [10.277, 8.548, 9.355], [6.64, 1.864, 7.138], [7.368, 5.939, 6.068], [0.841, 1.456, 10.638], [2.839, 8.817, 12.435], [7.326, 7.832, 16.251], [0.575, 7.394, 13.858], [9.496, 8.738, 6.395], [3.752, 9.564, 5.74], [1.523, 3.654, 6.696], [4.64, 9.032, 15.092], [10.239, 0.93, 9.552], [4.607, 4.188, 10.265], [0.493, 5.216, 5.0], [6.589, 8.002, 12.763], [6.892, 3.44, 6.86], [5.122, 1.799, 17.662], [9.544, 8.254, 7.956], [1.056, 6.641, 5.626], [9.179, 8.554, 10.543], [8.564, 4.984, 14.39], [0.398, 10.026, 9.152], [3.296, 7.754, 7.605], [2.926, 1.389, 6.479], [8.011, 1.134, 6.74], [8.946, 0.861, 10.496], [2.438, 1.847, 10.35], [10.473, 7.84, 5.443], [5.292, 7.533, 5.708], [9.605, 1.288, 6.712], [10.063, 10.273, 6.33], [5.256, 0.5, 9.414], [0.107, 3.94, 5.992], [7.954, 8.522, 5.853], [10.096, 2.412, 5.604], [5.503, 7.321, 11.774], [5.708, 9.31, 20.363], [6.221, 5.329, 16.509], [1.939, 3.982, 22.183], [8.659, 0.481, 23.565], [1.811, 9.662, 15.962], [4.658, 7.487, 21.989], [3.412, 0.484, 23.574], [6.073, 2.233, 22.464], [8.525, 5.234, 19.613], [7.819, 8.841, 14.237], [8.858, 7.195, 20.086], [9.91, 3.986, 21.978], [9.814, 0.305, 18.325], [9.909, 0.484, 21.982], [4.708, 2.237, 23.941], [0.9, 9.281, 20.329], [4.658, 0.487, 21.986], [0.826, 5.734, 22.464], [0.449, 1.904, 20.267], [0.482, 5.885, 20.256], [8.538, 2.623, 19.421], [9.907, 7.485, 21.979], [1.938, 7.486, 22.184], [6.059, 2.174, 20.33], [9.956, 2.236, 23.939], [7.516, 9.234, 23.988], [7.516, 5.729, 23.993], [6.564, 0.895, 16.31], [6.073, 9.234, 22.466], [1.545, 9.15, 17.815], [1.848, 1.11, 17.106], [2.266, 2.234, 24.0], [5.143, 7.478, 19.747], [9.04, 0.77, 20.128], [3.302, 0.667, 19.452], [2.267, 9.234, 23.999], [5.873, 5.716, 20.35], [3.411, 7.484, 23.576], [7.188, 0.483, 22.173], [4.658, 3.991, 21.989], [1.938, 0.484, 22.186], [3.206, 7.576, 19.71], [0.825, 2.233, 22.468], [10.413, 3.171, 13.349], [3.547, 1.952, 16.324], [1.768, 6.255, 17.552], [9.957, 9.23, 23.939], [8.662, 7.48, 23.565], [8.254, 9.026, 17.864], [7.515, 2.231, 23.987], [10.073, 3.958, 19.819], [5.226, 0.598, 19.559], [0.824, 9.233, 22.467], [1.425, 7.43, 19.046], [7.188, 3.984, 22.174], [0.528, 5.749, 13.652], [2.736, 1.725, 14.41], [0.349, 4.114, 15.588], [7.185, 7.482, 22.181], [3.411, 3.983, 23.575], [9.957, 5.731, 23.936], [8.661, 3.981, 23.563], [0.511, 3.587, 18.122], [8.26, 10.162, 15.94], [4.708, 5.734, 23.95], [9.807, 7.753, 18.461], [2.265, 5.734, 23.995], [1.46, 0.284, 19.138], [0.395, 0.196, 15.005], [7.254, 7.58, 18.926], [4.71, 9.236, 23.945], [6.071, 5.731, 22.472], [3.01, 3.834, 16.199], [7.734, 2.454, 16.16], [9.994, 1.866, 16.536], [6.79, 10.474, 18.155], [4.124, 8.24, 11.614], [8.499, 9.38, 20.063], [2.372, 3.928, 13.669], [5.013, 7.33, 17.763], [1.584, 7.814, 12.615], [4.361, 1.134, 12.892], [7.943, 9.887, 11.026], [6.572, 4.035, 14.544], [6.588, 4.052, 18.968], [1.506, 4.631, 16.99], [9.583, 7.992, 13.854], [5.006, 7.478, 15.263], [0.024, 0.83, 12.819], [3.487, 9.174, 13.936], [3.887, 9.94, 16.226], [4.551, 3.539, 12.992]]}, "structure_after_r2SCAN": {"cell_angstrom": [10.5, 10.5, 29.0], "elements": "Si Si O O Si O Si O Si Si O O O O O O Si O O Si O O Si O O O O O Si O O O O Si O O Si Si O O Si O Si Si O O Si Si O O O O O O Si O O O O O O O Si O O Si O Si Si O O Si O O O Hf Hf O Hf Hf O Hf Hf O O O O O O Hf O O O O O O O O O Hf Hf O O O Hf Hf O O O Hf O O O O Hf O Hf O O Hf Hf O Hf Hf Hf Hf O O O O O Hf O Hf O O O O O Hf O O O Hf O O La O O O La O O La Ga La La Ga O O La O O O", "tags": "10101111000111100010000110110000000110011110001110101001110001100001000111221222111212212211122122212112111212222121112212112121112222112121112211111111111111111111", "positions_angstrom": [[5.83, 6.626, 16.346], [3.743, 7.962, 6.04], [2.255, 10.11, 11.917], [6.683, 7.696, 7.935], [5.295, 4.26, 11.71], [1.161, 7.653, 9.453], [10.044, 4.254, 14.128], [2.722, 5.612, 9.104], [7.82, 4.75, 7.093], [2.595, 2.684, 7.37], [5.491, 1.182, 6.206], [4.768, 5.744, 12.258], [5.214, 1.613, 14.975], [5.866, 9.623, 14.626], [6.109, 10.165, 10.504], [7.615, 5.301, 8.612], [2.109, 6.927, 8.35], [10.08, 1.79, 8.206], [6.135, 6.85, 10.326], [6.416, 6.373, 8.82], [4.412, 10.348, 8.169], [3.906, 3.559, 7.689], [4.159, 0.345, 6.632], [1.232, 7.61, 15.006], [6.829, 4.031, 11.989], [9.396, 4.462, 6.93], [2.578, 2.633, 11.693], [3.965, 1.129, 10.287], [6.806, 7.455, 6.323], [1.114, 6.364, 7.218], [6.284, 1.548, 8.703], [2.072, 2.208, 8.806], [2.573, 7.153, 5.188], [4.028, 4.717, 8.81], [5.128, 5.672, 8.157], [8.168, 10.1, 12.819], [10.284, 8.542, 9.351], [6.64, 1.864, 7.138], [7.368, 5.939, 6.068], [0.82, 1.439, 10.622], [2.728, 8.624, 12.283], [7.223, 7.496, 16.039], [0.485, 7.129, 13.668], [9.496, 8.738, 6.395], [3.752, 9.564, 5.74], [1.523, 3.654, 6.696], [4.537, 8.744, 14.946], [10.22, 0.917, 9.545], [4.61, 4.091, 10.213], [0.493, 5.216, 5.0], [6.453, 7.813, 12.736], [6.892, 3.44, 6.86], [5.077, 1.425, 17.558], [9.544, 8.254, 7.956], [1.056, 6.641, 5.626], [9.185, 8.536, 10.532], [8.606, 4.742, 14.492], [0.391, 10.022, 9.132], [3.296, 7.754, 7.605], [2.926, 1.389, 6.479], [8.011, 1.134, 6.74], [8.912, 0.809, 10.46], [2.412, 1.825, 10.34], [10.473, 7.84, 5.443], [5.292, 7.533, 5.708], [9.605, 1.288, 6.712], [10.063, 10.273, 6.33], [5.244, 0.503, 9.409], [0.107, 3.94, 5.992], [7.954, 8.522, 5.853], [10.096, 2.412, 5.604], [5.384, 7.165, 11.729], [5.646, 8.862, 20.18], [6.063, 5.031, 16.315], [1.881, 3.53, 21.986], [8.601, 0.029, 23.368], [1.712, 9.344, 15.839], [4.6, 7.035, 21.792], [3.354, 0.032, 23.377], [6.015, 1.781, 22.267], [8.469, 4.805, 19.451], [7.764, 8.592, 14.128], [8.796, 6.771, 19.894], [9.852, 3.534, 21.782], [9.748, -0.141, 18.186], [9.851, 0.032, 21.786], [4.65, 1.785, 23.744], [0.855, 8.831, 20.154], [4.6, 0.035, 21.79], [0.768, 5.282, 22.268], [0.367, 1.49, 20.087], [0.445, 5.45, 20.054], [8.552, 2.206, 19.049], [9.849, 7.033, 21.782], [1.88, 7.034, 21.987], [6.123, 1.688, 20.151], [9.898, 1.784, 23.742], [7.458, 8.782, 23.791], [7.458, 5.277, 23.796], [6.504, 0.562, 16.202], [6.015, 8.782, 22.27], [1.491, 8.772, 17.669], [1.772, 0.775, 17.009], [2.208, 1.782, 23.803], [5.09, 7.037, 19.554], [8.902, 0.35, 19.946], [3.25, 0.243, 19.278], [2.209, 8.782, 23.802], [5.799, 5.256, 20.13], [3.353, 7.032, 23.379], [7.13, 0.031, 21.976], [4.6, 3.539, 21.792], [1.88, 0.032, 21.989], [3.155, 7.122, 19.534], [0.767, 1.781, 22.271], [10.299, 2.909, 13.243], [3.486, 1.6, 16.231], [1.746, 5.961, 17.321], [9.899, 8.778, 23.742], [8.604, 7.028, 23.368], [8.185, 8.616, 17.692], [7.457, 1.779, 23.791], [10.024, 3.548, 19.649], [5.174, 0.151, 19.412], [0.766, 8.781, 22.27], [1.372, 7.036, 18.88], [7.13, 3.532, 21.977], [0.483, 5.486, 13.478], [2.677, 1.506, 14.311], [0.477, 3.81, 15.411], [7.127, 7.03, 21.984], [3.353, 3.531, 23.378], [9.899, 5.279, 23.739], [8.603, 3.529, 23.367], [0.509, 3.255, 17.97], [8.193, 9.832, 15.823], [4.65, 5.282, 23.754], [9.738, 7.352, 18.274], [2.207, 5.282, 23.798], [1.396, -0.12, 19.009], [0.313, -0.066, 14.922], [7.197, 7.145, 18.73], [4.652, 8.784, 23.748], [6.013, 5.279, 22.275], [3.063, 3.506, 16.177], [7.666, 2.131, 16.077], [9.918, 1.568, 16.516], [6.757, 10.097, 18.034], [4.028, 8.083, 11.462], [8.432, 8.948, 19.896], [2.435, 3.774, 13.67], [4.942, 7.128, 17.567], [1.476, 7.616, 12.436], [4.303, 0.883, 12.829], [7.906, 9.839, 10.986], [6.631, 3.718, 14.45], [6.553, 3.593, 18.766], [1.528, 4.3, 16.882], [9.492, 7.719, 13.66], [4.854, 7.176, 15.081], [-0.008, 0.628, 12.768], [3.393, 8.934, 13.786], [3.78, 9.652, 16.082], [4.637, 3.303, 12.904]]}, "run_times": ["melt and quench of 2 cells with the learned potential PET-MAD, 64 runs (164 atoms): 2,234 to 7,259 s each on 4 vCPUs (AMD EPYC, Intel Xeon).", "r²SCAN relaxation, 128 runs (164 atoms): 120 to 1,363 s each on 16 vCPUs (AMD EPYC, Intel Xeon).", "HSE06 single point, 4 runs (164 atoms): 431 to 812 s each on 16 vCPUs (AMD EPYC, Intel Xeon)."]}